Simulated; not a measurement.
{"formula": "Rb2PbCl6", "space_group": "Fm-3m", "property": "lattice thermal conductivity", "of": {"temperature_K": 600}, "method": {"name": "the phonons' Boltzmann equation with three-phonon, four-phonon and isotope scattering, and wave-like tunnelling between branches, on forces from r²SCAN+rVV10", "program": "The DFT code, phono3py 4.13 and FourPhonon 1.3, with our own scripts for the force constants", "known_error": "In our tests near 300 K, some in PBEsol, crystals that were too anharmonic for this method or had imaginary modes came out at 0.3 to 4 times the measured value."}, "notes": ["Wavevectors q are in the reciprocal axes of the conventional cell.", "The vibrations are calculated without spin–orbit coupling, which can shift them with such heavy atoms.", "The remaining notes are on the crystal's structure and ground state.", "The gap of a halide in r²SCAN+rVV10 is typically 25 to 35% too narrow, by our tests."], "caution": "Some of these results are doubtful; see the notes after them.", "values": {"conductivity_W_per_m_K": null}, "structure": {"cell": {"a": 10.131}, "sites": [["Rb", "8c", 0.25, 0.25, 0.25], ["Pb", "4a", 0, 0, 0], ["Cl", "24e", 0.2499, 0, 0]], "relaxed_in": "r²SCAN+rVV10", "starting_structure": "a measured one from the Crystallography Open Database"}, "ground_state": {"method": "r²SCAN+rVV10", "program": "dft", "energy_above_hull_meV_per_atom": 0, "magnetic_order": "none"}, "notes_on_the_results": {"notes": ["The conductivity isn't settled, since in displacements as large as thermal motion's at 600 K the cubic forces are 32.9% of the harmonic ones, and we trust force constants of the lattice at rest only up to 30%. The fitted force constants give no imaginary phonon.", "Its phonons' widths are on average 46.6% of their frequencies, counting none as over 100%, where we trust this perturbation theory only up to 8%. Without four-phonon scattering, whose calculated rates are unsure once they are so high, the mean width would be 19.3%. The solution itself came to 0.23 W/(m K), as a mean over directions. That and the figures below may be far off, and count as no values. In our tests, crystals that were too anharmonic mostly came out at 0.4 to 0.9 times their measured conductivities, but CuI at 4 times. The force constants were fitted to the forces in 56 randomly displaced supercells, with Born charges found by perturbation theory with r²SCAN.", "The heat capacity is 1.42 MJ/(m³ K). In displacements as large as classical thermal motion's, the cubic forces are 33% of the harmonic ones. The strongest bonds set that figure, which says little of a loosely held atom. Over all the modes, most of which carry little heat, the phonons' widths are on average 46.6% of their frequencies, and would be 19.3% without four-phonon scattering. Four-phonon collisions make 43% of the scattering of those that carry the heat.", "Half of the heat is carried by phonons below 35 cm⁻¹, and nine tenths below 252, in a spectrum that reaches 298 and whose widest gap runs from 152 to 226. Half is carried by free paths of over 0.49 nm, in modes that hold 3.6% of the heat capacity. Half is carried by phonons that are faster than 1.4 km/s, and half by those that live longer than 0.35 ps. These medians follow whichever modes still carry the heat, so more scattering can raise them.", "By frequency, in steps of 50 cm⁻¹ from zero, the shares of the heat are 66, 7, 5, 0, 10 and 11%. By branch, counted from the lowest at each wavevector, the first 6 carry 23, 25, 7, 6, 2 and 4%, and the other 21 together 33%.", "These are the 8 modes with the largest shares of the heat on this mesh of 1,331 wavevectors, each with its number of equivalent wavevectors, its frequency, speed and lifetime, and their joint share: branch 1 at q = (1/11, 1/11, 1/11), ×8, 8 cm⁻¹, 1.4 km/s, 6.0 ps, 3.2%; branch 2 at q = (1/11, 1/11, 1/11), ×8, 8 cm⁻¹, 1.4 km/s, 6.0 ps, 3.2%; branch 1 at q = (3/11, 1/11, 1/11), ×24, 15 cm⁻¹, 1.6 km/s, 2.1 ps, 3.2%; branch 2 at q = (3/11, 1/11, 1/11), ×24, 16 cm⁻¹, 1.6 km/s, 1.6 ps, 2.2%; branch 2 at q = (2/11, 2/11, 0), ×12, 15 cm⁻¹, 1.7 km/s, 2.0 ps, 1.9%; branch 1 at q = (2/11, 0, 0), ×6, 11 cm⁻¹, 1.7 km/s, 3.3 ps, 1.8%; branch 2 at q = (2/11, 0, 0), ×6, 11 cm⁻¹, 1.7 km/s, 3.3 ps, 1.8%; branch 1 at q = (4/11, 2/11, 0), ×24, 19 cm⁻¹, 1.6 km/s, 1.5 ps, 1.8%. The modes nearest Γ also stand for the longer waves that the mesh misses, so their shares, and those of the lowest frequencies, depend on the mesh. The four-phonon rates are sampled at random, so the lifetime and share of a mode that is scattered mostly that way can be far off.", "It would be 41% higher without four-phonon scattering, the same with one isotope of each element, and the same by relaxation times, which treat every collision as resisting the flow. Tunnelling between modes gives 72% of it, or 0.17 W/(m K), which is left out of the shares of the heat above. In grains of 100 nm, whose walls scatter every phonon, it is 0.23 W/(m K), or 100% as much. That includes 0.17 W/(m K) of tunnelling, which was calculated again with the walls' scattering added to the modes' widths. Of the heat in those grains, tunnelling aside, half is carried below 36 cm⁻¹ and nine tenths below 252, and the lowest three branches carry 54%. Tunnelling isn't calculated again for the mean values without four-phonon scattering and with one isotope of each element, but is held at 0.17 W/(m K).", "By the fitted force constants, the lowest optical mode at Γ is 17 cm⁻¹, with 100% of its kinetic energy on Cl; and the lowest mode of the waves that double the cell, at X, is 21 cm⁻¹, moving the atoms mostly across the wavevector, with 100% of its kinetic energy on Cl. Under 40 cm⁻¹ the fit can be off by tens of cm⁻¹, and can hide a weak instability. A mode can be low because its atoms are heavy, so these shares needn't show which atom is held most loosely.", "At 600 K its phonons are strongly damped. Heat then also shifts their frequencies, which is left out, and can change the value by a third or more.", "A separate calculation of its harmonic spectrum, by frozen waves, found no imaginary mode at its own wavevectors."]}, "run_times": {"this_property": ["Drawing of randomly displaced supercells: 1 s on 4 vCPUs (AMD EPYC).", "r²SCAN+rVV10 single point, 60 runs: from 6 s (27 atoms, 9 k-points) to 17 s (27 atoms, 32 k-points) on 16 vCPUs (AMD EPYC), summing to 11 min.", "r²SCAN DFPT permittivity and Born charges with their ground state (9 atoms, 5×5×5 k-mesh, further k-points of its own for the field's response): 11 s on 16 vCPUs (AMD EPYC).", "phono3py and FourPhonon, phonon Boltzmann transport with three-phonon scattering and randomly sampled four-phonon processes, after a fit of force constants to given forces (9 atoms, 1,331 three-phonon q-points): 73 s on 16 vCPUs (AMD EPYC).", "Together these used 3.2 vCPU-hours."]}}